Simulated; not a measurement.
{"formula": "Ti2RhCu3", "space_group": "Fddd", "property": "orbital make-up of the electronic states", "method": {"name": "r²SCAN, with Löwdin's projections of the states", "program": "our DFT code", "known_error": "In our tests on 61 crystals, our DFT code and VASP agreed within 0.05 eV on a centre and 1 point on a share nine times in ten, but another choice of orbitals often changes a share by 10 to 60% of itself, and typically moves a centre by 0.1 eV, or by 0.3 for an early metal's d and 0.7 for a metal's p."}, "notes": ["Our DFT code projects the states on free atoms' orbitals, made orthogonal by Löwdin's method, and our own script averages over energy, so counts and shares are approximate.", "A shell's centre is the mean energy of the middle 80% of its filled states, over all its element's atoms, and its marks are the means around their 10% and 90% points. Its count includes its share of the bonds, so a formally empty shell has one too.", "Energies are from the Fermi level, and states are counted down to −12 eV, or −17 for Ti 3d. A shell may have gaps between its marks, so its centre is a mean and needn't be a level. Weight in a distant band can pull a mark far out, and the centre too.", "Densities of states are of both spins, and are converged to about 5%, except beside narrow peaks and in dips. Those at the Fermi level are averaged over about 0.1 eV, so beside a steep edge they take in its tail.", "The rest of the states lies in shells that aren't named, such as most elements' outer s, or in no orbital, as between the atoms. Most metals' empty p shells aren't projected on, so their neighbours' counts and shares take in part of that weight."], "caution": "The crystal's structure or ground state is in some doubt; see the notes after the results.", "values": {"filled_shells": {"Ti 3d": {"electrons_per_atom": 2.9, "centre_eV": -2.17, "lower_mark_eV": -4.8, "upper_mark_eV": -0.2}, "Rh 4d": {"electrons_per_atom": 8.4, "centre_eV": -3.12, "lower_mark_eV": -4.8, "upper_mark_eV": -1.7}, "Cu 3d": {"electrons_per_atom": 9.7, "centre_eV": -3.6, "lower_mark_eV": -4.7, "upper_mark_eV": -2.4}}, "states_at_the_fermi_level_per_eV_per_atom": 0.69, "mean_states_per_eV_per_atom_in_ranges_from_the_fermi_level": {"−1.5 to 0 eV": 0.55, "−0.3 to 0 eV": 0.64, "0 to 0.3 eV": 0.79, "0 to 1.5 eV": 0.84}, "shares_at_the_fermi_level_percent": {"Ti 3d": 63, "Cu 3d": 9, "Rh 4d": 8, "the rest": 19}, "states_at_the_fermi_level_per_eV_per_atom_of_its_element": {"Ti 3d": 1.32, "Rh 4d": 0.33, "Cu 3d": 0.13}}, "structure": {"origin_choice": 2, "cell": {"a": 5.333, "b": 7.599, "c": 15.945}, "sites": [["Ti", "16g", 0.125, 0.125, 0.3023], ["Rh", "8a", 0.125, 0.125, 0.125], ["Cu", "8b", 0.125, 0.125, 0.625], ["Cu", "16g", 0.125, 0.125, 0.4659]], "relaxed_in": "r²SCAN", "starting_structure": "a calculated one from the Alexandria database"}, "ground_state": {"method": "r²SCAN", "program": "our DFT code", "energy_above_hull_meV_per_atom": 80, "magnetic_order": "ferromagnetic", "kind_of_order_is_decided_in_this_method": false}, "notes_on_the_results": {"notes": ["Within 1.5 eV of the Fermi level the density of states, per eV and atom and averaged over about 0.1 eV, is highest (0.97) at +0.95 eV. Within 1.5 eV of the Fermi level it is lowest (0.44) at the lower end of that range.", "The remaining notes are on the crystal's structure and ground state.", "The magnetic order is undecided, since the lowest states are too close to rank with confidence. DFT often gives a metal weak moments that the real one lacks, so this one's may not be real."]}, "run_times": {"this_property": ["Our DFT code, r²SCAN single point with density of states (12 atoms, 9×9×9 k-mesh, 16×16×16 k-mesh for the density of states, spin-polarised): 96 s on 16 vCPUs (AMD EPYC)."]}}